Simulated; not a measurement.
{"title": "Ligand's removal by a hydrogen atom, on α-cristobalite SiO₂(101) with 4.9 single silanols per nm²: first Mo(NtBu)₂(NMe₂)₂ binds at O–H and loses NMe₂ as HNMe₂; and in this step an H atom takes the grafted group's NMe₂, as HNMe₂", "sort": "ligand's removal by a hydrogen atom", "process": "Steps of this sort occur in a plasma's half-cycle of atomic layer deposition. These molecules and this surface are one of many combinations that were calculated for comparison, and need not be a working process.", "equation": "O–Mo(NtBu)₂(NMe₂)* + H → O–Mo(NtBu)₂* + HNMe₂", "notation": "A star marks what is bound to the surface. The atoms before a grafted atom count the surface's hydrogens that its ligands have taken, and it may be bonded to more. NtBu is tert-butylimido and NMe₂ is dimethylamido.", "surface": "α-cristobalite SiO₂(101) with 4.9 single silanols per nm², carrying the product of O–H* + Mo(NtBu)₂(NMe₂)₂ → O–Mo(NtBu)₂(NMe₂)* + HNMe₂. Its Mo atom is bonded to one O of the face's own", "molecules": ["Mo(NtBu)₂(NMe₂)₂, bis(tert-butylimido)bis(dimethylamido)molybdenum", "H, hydrogen atom", "HNMe₂, dimethylamine"], "series": [{"series": "on α-cristobalite SiO₂(101) with 4.9 single silanols per nm²: first M(NtBu)₂(NMe₂)₂ binds at O–H and loses NMe₂ as HNMe₂; and in this step an H atom takes the grafted group's NMe₂, as HNMe₂", "what_changes": "the central atom M", "here": "Mo"}], "method": {"slab": "The slab was cut from the bulk crystal, with two sheets of tetrahedra. Its lowest layers are held at the bulk's places, and their cut bonds are capped with H. Its top was annealed with the learned potential PET-MAD-S 1.6, and r²SCAN+rVV10 then chose among several forms. The cell has r²SCAN+rVV10's own lattice constants. For this record DFT relaxed all but the 40 held atoms of the slab's 149 (MoSi₃₂C₁₀H₃₉N₃O₆₄), in a periodic cell of 12.86 by 12.86 Å at 99° (1.63 nm²) that is 25 Å high.", "dft": "Plane-wave PAW DFT in our DFT code, with a cutoff of 540 eV (around which the plane waves fade out), the Γ point alone, Gaussian smearing of 0.01 eV and a dipole correction. Each gas is one molecule in a box, at the same cutoff. Structures were converged on r²SCAN+rVV10's own forces, to 0.03 eV/Å unless a doubt says otherwise, by our optimiser, in which a learned potential only chooses the next point. Each energy is then a single point with a search for lower electronic states, magnetic ones included. The values in HSE06-D3(BJ), rev-vdW-DF2, RPBE and ωB97M-V are such single points on r²SCAN+rVV10's structures, and not those methods' own minima or saddles. RPBE has no dispersion term, so can put a state that dispersion binds, as it does a large adsorbed molecule, far too high.", "search": "Paths were searched with the potential PET-MAD (PET-MAD-S 1.6, learned from r²SCAN without spin), with D3(BJ) added. From 1 choice of reacting atoms it relaxed 191 poses with the bonds half made, tried to climb from 3 of them to saddles, and drove the bonds from 20 other starts, and found 20 paths, repeats included. One of the lowest paths was then tried in DFT. Each saddle has a negative curvature in DFT, and was followed down on both sides. A lower path, or another reaction altogether, may exist. Any barrier between the gas and the path's start wasn't searched for in DFT.", "zero_point_terms": "They are harmonic, from the vibrations of 14 atoms at and around the reacting bonds, with all the others held. Each is for r²SCAN+rVV10's own states, and needn't suit a method whose value is between others.", "warnings": "The optimiser's points go through the program's interface for dynamics, which can warn of a trajectory's energy whenever the search jumps to an unrelated structure. A real change of electronic state at a given structure shows against its single point, and is then listed as a doubt."}, "known_errors": ["This sort of step hasn't been checked against measurements. Where 17 of our saddles' energies from the gas were set against experiments, mostly for small molecules on silicon and metals, r²SCAN+rVV10 was off by 0.38 eV on average (70% of their mean size), and too low in 16. On the same structures the error was 0.30 eV (55%) in rev-vdW-DF2, 0.28 eV (51%) in RPBE.", "In 97 random steps of this kind, searched with one potential, a second search with twice the tries found a path more than 0.1 eV lower, or one with no barrier, in 16, where barriers averaged 0.9 eV. Three slower ones hadn't ended, and neither search can find a mechanism that wasn't among its routes.", "On our structures, mostly of non-metals, VASP's single points repeated 133 of r²SCAN+rVV10's barriers to 0.008 eV on average (1% of their mean size), and 159 reaction energies to 0.012 eV (1%). A finer k-mesh moved such values by under 0.01 eV on average (under 1%), and by 0.17 eV at most.", "Energies are electronic ones, extrapolated to no smearing, with no zero-point, thermal or entropy terms and no spin–orbit coupling. They hold for this slab and coverage, and the slab's size wasn't varied for this case."], "doubts": ["Some of these results are doubtful; see the notes after them."], "reacting_bonds": {"site_and_mechanism": "at the ligand's N", "bonds_to_form": ["H150–N142"], "bonds_free_to_break_or_stay": ["Mo112–N142"]}, "outcome": "One saddle was found on the path. The path's largest rise is from the path's end to the products apart.", "values": [{"quantity": "barrier", "definition": "The energy of the saddle less that of the path's start.", "eV": {"r²SCAN+rVV10": 0.32, "HSE06-D3(BJ)": 0.25, "rev-vdW-DF2": 0.25, "RPBE": 0.16, "ωB97M-V": 0.31}, "agreement": "The slab's 4 methods with dispersion span 0.07 eV, or 22% of r²SCAN+rVV10's value.", "zero_point_term_to_add_eV": {"r²SCAN+rVV10": -0.02}}, {"quantity": "saddle's energy from the gas", "definition": "The energy of the saddle less that of the reactants apart. It's negative where the saddle lies below the gas's level.", "eV": {"r²SCAN+rVV10": -0.68, "HSE06-D3(BJ)": -0.55, "rev-vdW-DF2": -0.69, "RPBE": -0.26, "ωB97M-V": -0.59}, "agreement": "The slab's 4 methods with dispersion agree on the sign, and span 0.14 eV, or 21% of r²SCAN+rVV10's value. RPBE, without dispersion, has the same sign as r²SCAN+rVV10.", "zero_point_term_to_add_eV": {"r²SCAN+rVV10": 0.15}}, {"quantity": "reverse barrier", "definition": "The energy of the saddle less that of the path's end.", "eV": {"r²SCAN+rVV10": 1.44, "HSE06-D3(BJ)": 1.65, "rev-vdW-DF2": 1.32, "RPBE": 1.39, "ωB97M-V": 1.88}, "agreement": "The slab's 4 methods with dispersion span 0.56 eV, or 39% of r²SCAN+rVV10's value.", "zero_point_term_to_add_eV": {"r²SCAN+rVV10": -0.22}}, {"quantity": "largest rise", "definition": "Each method's own largest rise from one state to a later one, between the reactants and the products, among the states that it calculated. In r²SCAN+rVV10 it's from the path's end to the products apart.", "eV": {"r²SCAN+rVV10": 1.45, "HSE06-D3(BJ)": 1.47, "rev-vdW-DF2": 1.35, "RPBE": 0.47, "ωB97M-V": 1.51}, "agreement": "The slab's 4 methods with dispersion span 0.16 eV, or 11% of r²SCAN+rVV10's value.", "zero_point_term_to_add_eV": {"r²SCAN+rVV10": -0.1}}, {"quantity": "adsorption energy, with the surface already a radical", "definition": "The energy of the path's start less that of the reactants apart. In that state the surface already has unpaired spins, so the gas isn't merely adsorbed. Only places near the reacting sites were searched.", "eV": {"r²SCAN+rVV10": -1.0, "HSE06-D3(BJ)": -0.8, "rev-vdW-DF2": -0.93, "RPBE": -0.42, "ωB97M-V": -0.91}, "agreement": "The slab's 4 methods with dispersion agree on the sign, and span 0.20 eV, or 20% of r²SCAN+rVV10's value. RPBE, without dispersion, has the same sign as r²SCAN+rVV10.", "zero_point_term_to_add_eV": {"r²SCAN+rVV10": 0.17}}, {"quantity": "reaction energy", "definition": "The energy of the products apart less that of the reactants apart. It's negative where the step releases energy. The surface after was relaxed from this path's end, and may not be in its lowest form.", "eV": {"r²SCAN+rVV10": -0.67, "HSE06-D3(BJ)": -0.73, "rev-vdW-DF2": -0.66, "RPBE": -1.18, "ωB97M-V": -0.97}, "agreement": "The slab's 4 methods with dispersion agree on the sign, and span 0.31 eV, or 46% of r²SCAN+rVV10's value. RPBE, without dispersion, has the same sign as r²SCAN+rVV10.", "zero_point_term_to_add_eV": {"r²SCAN+rVV10": 0.26}}, {"quantity": "reaction energy before anything leaves", "definition": "The energy of the path's end less that of the reactants apart.", "eV": {"r²SCAN+rVV10": -2.12, "HSE06-D3(BJ)": -2.19, "rev-vdW-DF2": -2.01, "RPBE": -1.65, "ωB97M-V": -2.48}, "agreement": "The slab's 4 methods with dispersion agree on the sign, and span 0.47 eV, or 22% of r²SCAN+rVV10's value. RPBE, without dispersion, has the same sign as r²SCAN+rVV10.", "zero_point_term_to_add_eV": {"r²SCAN+rVV10": 0.37}}, {"quantity": "desorption energy of what leaves", "definition": "The energy of the products apart less that of the path's end. It includes the surface's relaxation afterwards, and no barrier to it was searched for.", "eV": {"r²SCAN+rVV10": 1.45, "HSE06-D3(BJ)": 1.47, "rev-vdW-DF2": 1.35, "RPBE": 0.47, "ωB97M-V": 1.51}, "agreement": "The slab's 4 methods with dispersion agree on the sign, and span 0.16 eV, or 11% of r²SCAN+rVV10's value. RPBE, without dispersion, has the same sign as r²SCAN+rVV10.", "zero_point_term_to_add_eV": {"r²SCAN+rVV10": -0.1}}], "rate_constants": {"about": "log₁₀ of rates in s⁻¹ over one saddle at one site, by harmonic transition-state theory. Each takes its method's energies, and r²SCAN+rVV10's quantum vibrations of the atoms that the zero-point terms cover, with those under 50 cm⁻¹ raised to that. The spread is that of the methods with dispersion. It isn't the whole error, since tunnelling, other paths, anharmonic motion and the other atoms' entropy are left out. None is given where a barrier is too low for the theory, or from a molecule that the method binds by under 3kT. They haven't been checked against measurements, and aren't rates of growth or etching.", "tables": [{"of": "From the path's start over the saddle. The molecule can desorb instead, so this doesn't rank gases by how readily they react. Another stretch of the step rises by more than this barrier, so the whole step can be slower.", "rates": [{"celsius": 100, "log10_per_second": {"r²SCAN+rVV10": 8.7, "HSE06-D3(BJ)": 9.6, "rev-vdW-DF2": 9.7, "RPBE": 10.9, "ωB97M-V": 8.8}, "spread_in_decades": 1.0}, {"celsius": 200, "log10_per_second": {"r²SCAN+rVV10": 9.6, "HSE06-D3(BJ)": 10.4, "rev-vdW-DF2": 10.4, "RPBE": 11.3, "ωB97M-V": 9.7}, "spread_in_decades": 0.8}, {"celsius": 300, "log10_per_second": {"r²SCAN+rVV10": 10.2, "HSE06-D3(BJ)": 10.8, "rev-vdW-DF2": 10.9, "RPBE": 11.6, "ωB97M-V": 10.3}, "spread_in_decades": 0.7}, {"celsius": 400, "log10_per_second": {"r²SCAN+rVV10": 10.7, "HSE06-D3(BJ)": 11.2, "rev-vdW-DF2": 11.2, "RPBE": 11.9, "ωB97M-V": 10.7}, "spread_in_decades": 0.5}]}, {"of": "Backwards from the path's end over the saddle. The molecule can desorb instead, so this doesn't rank gases by how readily they react.", "rates": [{"celsius": 100, "log10_per_second": {"r²SCAN+rVV10": -3.6, "HSE06-D3(BJ)": -6.4, "rev-vdW-DF2": -2.0, "RPBE": -2.9, "ωB97M-V": -9.6}, "spread_in_decades": 7.6}, {"celsius": 200, "log10_per_second": {"r²SCAN+rVV10": 0.0, "HSE06-D3(BJ)": -2.2, "rev-vdW-DF2": 1.3, "RPBE": 0.5, "ωB97M-V": -4.8}, "spread_in_decades": 6.1}, {"celsius": 300, "log10_per_second": {"r²SCAN+rVV10": 2.3, "HSE06-D3(BJ)": 0.5, "rev-vdW-DF2": 3.4, "RPBE": 2.8, "ωB97M-V": -1.6}, "spread_in_decades": 5.0}, {"celsius": 400, "log10_per_second": {"r²SCAN+rVV10": 4.0, "HSE06-D3(BJ)": 2.4, "rev-vdW-DF2": 4.9, "RPBE": 4.4, "ωB97M-V": 0.7}, "spread_in_decades": 4.2}]}]}, "notes": ["A separate search over sites and conformers found no product of this equation alone that lies more than 0.05 eV below this path's."], "states": {"about": "All of these are r²SCAN+rVV10's, unless a key names another method. An atom's number is its place in the cell, and a bonded neighbour is any atom within about 1.3 times the sum of the covalent radii, which at a saddle can be a mere contact. Energies count from the surface before the step, with any arriving gas far away. An imaginary wavenumber is from DFT's curvature along a direction that the optimiser's model gave, so its size is a lower limit. Atoms' moments are Hirshfeld's. A slab's gap and edges are those of the whole thin slab at its k-points, surface states and underside included, so they aren't the material's own. Where a molecule has no bound empty level, its LUMO is a state of its box. The dipole is the whole cell's, and is positive where its positive end is on top.", "in_order": [{"state": "the surface before the step", "is": "a minimum", "lengths_Å": {"Mo112–N142": 1.94}, "bonded_neighbours_Å": {"Mo112": "N131 1.74, N117 1.78, N142 1.94, O98 1.92", "N142": "C141 1.45, C143 1.45, Mo112 1.94"}, "bader_charges_e": {"Mo112": 2.35, "N142": -1.17}, "gap_eV": {"r²SCAN+rVV10": 3.62, "HSE06-D3(BJ)": 4.5}, "band_edges_from_the_vacuum_eV": {"r²SCAN+rVV10": {"highest_filled": -5.55, "lowest_empty": -1.92}, "HSE06-D3(BJ)": {"highest_filled": -6.11, "lowest_empty": -1.61}}, "dipole_e_Å": 0.54}, {"state": "the arriving gas", "is": "an atom of H", "bonded_neighbours_Å": {"H150": "none"}, "bader_charges_e": {"H150": 0.0}, "moments_muB": {"molecule": 1.0, "H150": 1.0}}, {"state": "the path's start", "is": "a minimum", "energy_eV": -1.0, "lengths_Å": {"H150–N142": 2.15, "Mo112–N142": 2.17}, "bonded_neighbours_Å": {"Mo112": "H150 1.73, N131 1.75, N117 1.77, N142 2.17, O98 1.97", "N142": "C143 1.44, C141 1.44, Mo112 2.17", "H150": "Mo112 1.73"}, "bader_charges_e": {"Mo112": 2.22, "N142": -0.94, "H150": -0.28}, "moments_muB": {"cell": 1.0, "N142": 0.62}, "gap_eV": {"r²SCAN+rVV10": 1.93, "HSE06-D3(BJ)": 2.79}, "dipole_e_Å": 0.59, "other_bonds_since_the_reactants": "Mo112–H150 formed"}, {"state": "the saddle", "is": "a saddle", "energy_eV": -0.68, "lengths_Å": {"H150–N142": 1.46, "Mo112–N142": 2.16}, "angles_deg": {"Mo112–N142–H150": 55}, "imaginary_wavenumber_per_cm": 1244, "bonded_neighbours_Å": {"Mo112": "N131 1.74, N117 1.78, N142 2.16, H150 1.78, O98 1.95", "N142": "C143 1.45, C141 1.45, Mo112 2.16", "H150": "Mo112 1.78"}, "bader_charges_e": {"Mo112": 2.17, "N142": -1.0, "H150": -0.05}, "moments_muB": {"cell": 1.0, "N142": 0.4, "Mo112": 0.36}, "gap_eV": {"r²SCAN+rVV10": 1.52, "HSE06-D3(BJ)": 2.37}, "dipole_e_Å": 0.64, "other_bonds_since_the_reactants": "Mo112–H150 formed"}, {"state": "the path's end", "is": "a minimum", "energy_eV": -2.12, "lengths_Å": {"H150–N142": 1.02, "Mo112–N142": 2.26}, "bonded_neighbours_Å": {"Mo112": "N131 1.74, N117 1.79, N142 2.26, O98 1.98", "N142": "H150 1.02, C141 1.48, C143 1.48, Mo112 2.26", "H150": "N142 1.02"}, "bader_charges_e": {"Mo112": 2.04, "N142": -1.08, "H150": 0.38}, "moments_muB": {"cell": 1.0, "Mo112": 0.83}, "gap_eV": {"r²SCAN+rVV10": 1.83, "HSE06-D3(BJ)": 2.85}, "dipole_e_Å": 0.69}, {"state": "the surface after the step", "is": "a minimum", "bonded_neighbours_Å": {"Mo112": "N131 1.73, N117 1.78, O98 1.95"}, "bader_charges_e": {"Mo112": 2.01}, "moments_muB": {"cell": 1.0, "Mo112": 1.0}, "gap_eV": {"r²SCAN+rVV10": 2.14, "HSE06-D3(BJ)": 3.14}, "band_edges_from_the_vacuum_eV": {"r²SCAN+rVV10": {"highest_filled": -4.87, "lowest_empty": -2.72}, "HSE06-D3(BJ)": {"highest_filled": -5.49, "lowest_empty": -2.34}}, "dipole_e_Å": 0.32}, {"state": "the leaving gas", "is": "a molecule of C₂H₇N", "lengths_Å": {"H150–N142": 1.01}, "bonded_neighbours_Å": {"N142": "H150 1.01, C141 1.45, C143 1.45", "H150": "N142 1.01"}, "bader_charges_e": {"N142": -1.03, "H150": 0.34}, "homo_lumo_gap_eV": {"r²SCAN+rVV10": 5.15, "HSE06-D3(BJ)": 5.61}}]}, "structures": {"about": "Positions in Å of the reacting groups and the atoms that hold them, with the vacuum along +z. The slab is periodic in its plane, so two bonded atoms may be printed a cell apart. The minima and saddles are r²SCAN+rVV10's.", "the path's start": "O98 1.20 11.30 13.84; Mo112 1.66 11.73 15.71; N117 2.39 13.32 15.98; N131 2.74 10.47 16.23; C141 -0.97 13.30 16.67; N142 -0.45 12.22 15.87; C143 -1.44 11.22 15.54; H144 -1.27 12.92 17.66; H145 -0.22 14.07 16.80; H146 -1.86 13.71 16.19; H147 -1.87 10.79 16.45; H148 -1.00 10.43 14.94; H149 -2.26 11.68 14.98; H150 1.01 11.52 17.29", "the saddle": "O98 1.19 11.32 13.80; Mo112 1.65 11.73 15.65; N117 2.38 13.32 15.98; N131 2.67 10.44 16.23; C141 -1.05 13.19 16.74; N142 -0.45 12.07 16.03; C143 -1.39 11.01 15.73; H144 -1.51 12.88 17.68; H145 -0.30 13.95 16.93; H146 -1.84 13.61 16.10; H147 -1.90 10.65 16.63; H148 -0.88 10.17 15.25; H149 -2.14 11.39 15.04; H150 0.52 11.59 17.02", "the path's end": "O98 1.14 11.24 13.83; Mo112 1.78 11.50 15.69; N117 2.33 13.18 15.96; N131 2.70 10.31 16.57; C141 -1.28 12.04 15.69; N142 -0.36 10.99 16.18; C143 -0.77 9.65 15.69; H144 -2.32 11.80 15.93; H145 -1.01 12.99 16.15; H146 -1.17 12.11 14.62; H147 -1.81 9.44 15.97; H148 -0.11 8.89 16.11; H149 -0.69 9.63 14.61; H150 -0.40 10.97 17.19"}, "notes_on_the_results": {"doubts": ["In the path's start the surface's own atoms have moments of 0.9 μB in all, where they had almost none. So an electron has already passed, or a bond has opened, and any value that counts from that state isn't from the unreacted gas."]}, "run_times": ["search for the lowest product with the learned potential PET-MAD and D3(BJ), 2 runs (150 to 159 atoms): 630 to 1,005 s each on 16 vCPUs (AMD EPYC).", "first guesses at the step's saddles with the learned potential PET-MAD and D3(BJ) (159 atoms): 811 s on 16 vCPUs (AMD EPYC).", "relaxations with a learned potential, and not DFT (149 atoms): 63 s on one shared H100.", "checks of the proposed structures with the learned potential PET-MAD and D3(BJ) (159 atoms): 81 s on 8 vCPUs (AMD EPYC).", "r²SCAN+rVV10 relaxation in our DFT code, with the learned potential PET-MAD choosing the steps, 12 runs (112 to 150 atoms): 32 to 846 s each on 16 vCPUs (AMD EPYC, AMD EPYC 9755, Intel Xeon).", "r²SCAN+rVV10 single point in our DFT code, with a search for lower electronic states, 15 runs (112 to 150 atoms): 43 to 263 s each on 16 vCPUs (AMD EPYC, AMD EPYC 9755, Intel Xeon).", "r²SCAN+rVV10 relaxation of a molecule in our DFT code, with the learned potential PET-MAD choosing the steps (47 atoms): 85 s on 16 vCPUs (Intel Xeon).", "r²SCAN+rVV10 single point of a molecule in our DFT code, with a search for lower electronic states (47 atoms): 122 s on 16 vCPUs (Intel Xeon).", "search for the step's paths with the learned potential PET-MAD and D3(BJ) (150 atoms): 2,566 s on 16 vCPUs (AMD EPYC).", "r²SCAN+rVV10 relaxation of a molecule in our DFT code, with the learned potential PET-MAD choosing the steps, 3 runs (1 to 10 atoms): 27 to 48 s each on 8 vCPUs (AMD EPYC, AMD EPYC 9755).", "r²SCAN+rVV10 single point of a molecule in our DFT code, with a search for lower electronic states, 3 runs (1 to 10 atoms): 27 to 61 s each on 8 vCPUs (AMD EPYC, AMD EPYC 9755).", "r²SCAN+rVV10 search for saddles and their ends in our DFT code, with the learned potential PET-MAD choosing the steps (150 atoms): 2,117 s on 16 vCPUs (AMD EPYC 9755).", "rev-vdW-DF2 single point of a molecule in our DFT code, with a search for lower electronic states, 2 runs (1 to 10 atoms): 17 to 33 s each on 8 vCPUs (AMD EPYC, AMD EPYC 9755).", "RPBE single point of a molecule in our DFT code, with a search for lower electronic states, 2 runs (1 to 10 atoms): 10 to 19 s each on 8 vCPUs (AMD EPYC, AMD EPYC 9755).", "HSE06-D3(BJ) single point of a molecule in our DFT code, with a search for lower electronic states, 2 runs (1 to 10 atoms): 9 to 34 s each on 8 vCPUs (AMD EPYC, AMD EPYC 9755).", "ωB97M-V single point of a molecule in our DFT code, with a search for lower electronic states, 2 runs (1 to 10 atoms): 31 to 136 s each on 8 vCPUs (AMD EPYC, AMD EPYC 9755).", "rev-vdW-DF2 single point in our DFT code, with a search for lower electronic states (149 atoms): 68 s on 16 vCPUs (Intel Xeon).", "RPBE single point in our DFT code, with a search for lower electronic states (149 atoms): 67 s on 16 vCPUs (Intel Xeon).", "HSE06-D3(BJ) single point in our DFT code, with a search for lower electronic states (149 atoms): 268 s on 16 vCPUs (Intel Xeon).", "ωB97M-V single point in our DFT code, with a search for lower electronic states (149 atoms): 736 s on 16 vCPUs (Intel Xeon).", "rev-vdW-DF2 single points on 4 structures in our DFT code, with a search for lower electronic states (150 atoms): 772 s on 16 vCPUs (Intel Xeon).", "RPBE single points on 4 structures in our DFT code, with a search for lower electronic states (150 atoms): 200 s on 16 vCPUs (AMD EPYC).", "HSE06-D3(BJ) single points on 4 structures in our DFT code, with a search for lower electronic states (150 atoms): 1,592 s on 16 vCPUs (Intel Xeon).", "ωB97M-V single points on 4 structures in our DFT code, with a search for lower electronic states (150 atoms): 6,678 s on 16 vCPUs (Intel Xeon).", "r²SCAN+rVV10 force constants by finite differences in our DFT code, 5 runs (140 to 150 atoms): 353 to 3,528 s each on 16 vCPUs (AMD EPYC, Intel Xeon).", "r²SCAN+rVV10 force constants by finite differences in our DFT code, 2 runs (1 to 10 atoms): 34 to 260 s each on 8 vCPUs (AMD EPYC, AMD EPYC 9755)."]}